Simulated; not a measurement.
{"formula": "CaAlGeF", "space_group": "P4/nmm", "property": "orbital make-up of the electronic states", "method": {"name": "r²SCAN, with Löwdin's projections of the states", "program": "our DFT code", "known_error": "In our tests on 61 crystals, our DFT code and VASP agreed within 0.05 eV on a centre and 1 point on a share nine times in ten, but another choice of orbitals often changes a share by 10 to 60% of itself, and typically moves a centre by 0.1 eV, or by 0.3 for an early metal's d and 0.7 for a metal's p."}, "notes": ["Our DFT code projects the states on free atoms' orbitals, made orthogonal by Löwdin's method, and our own script averages over energy, so counts and shares are approximate.", "A shell's centre is the mean energy of the middle 80% of its filled states, over all its element's atoms, and its marks are the means around their 10% and 90% points. Its count includes its share of the bonds, so a formally empty shell has one too.", "Energies are from the valence-band top, and states are counted down to −12 eV, or −17 for Ge 4s. A shell may have gaps between its marks, so its centre is a mean and needn't be a level. Weight in a distant band can pull a mark far out, and the centre too.", "The shares of the highest filled and the lowest empty state are means over any states that are degenerate with them. Those within 0.3 eV can differ, since a flatter band nearby can outweigh that state.", "The empty d shell of Ca is projected on for the shares, and not for the counts.", "The d shell of Ca is wide enough to take in part of the neighbours' states, so its weight in the filled states can be too high."], "caution": "Some of these results are doubtful; see the notes after them.", "structure": {"origin_choice": 2, "cell": {"a": 4.002, "c": 8.962}, "sites": [["Ca", "2c", 0.25, 0.25, 0.3614], ["Al", "2a", 0.75, 0.25, 0], ["Ge", "2c", 0.25, 0.25, 0.8209], ["F", "2b", 0.75, 0.25, 0.5]], "relaxed_in": "r²SCAN", "starting_structure": "a calculated one from the Alexandria database"}, "values": {"filled_shells": {"Al 3p": {"electrons_per_atom": 2.0, "centre_eV": -5.22, "lower_mark_eV": -10.0, "upper_mark_eV": -1.7}, "Ge 4s": {"electrons_per_atom": 1.4, "centre_eV": -8.14, "lower_mark_eV": -10.9, "upper_mark_eV": -3.5}, "Ge 4p": {"electrons_per_atom": 3.5, "centre_eV": -2.68, "lower_mark_eV": -5.9, "upper_mark_eV": -0.8}, "F 2p": {"electrons_per_atom": 5.8, "centre_eV": -7.17, "lower_mark_eV": -7.8, "upper_mark_eV": -6.5}}, "shares_within_0.3_eV_of_the_valence_band_top_percent": {"Ge 4p": 81, "Ca 3d": 8, "Al 3p": 6, "Ge 4s": 1, "the rest": 4}, "shares_within_0.3_eV_of_the_conduction_band_bottom_percent": {"Al 3p": 22, "Ca 3d": 16, "Ge 4s": 11, "F 2p": 1, "Ge 4p": 1, "the rest": 50}, "shares_of_the_highest_filled_state_percent": {"Ge 4p": 84, "Ca 3d": 9, "Al 3p": 3, "F 2p": 1, "the rest": 3}, "shares_of_the_lowest_empty_state_percent": {"Ca 3d": 11, "the rest": 89}}, "ground_state": {"method": "r²SCAN", "program": "our DFT code", "energy_above_hull_meV_per_atom": 42, "magnetic_order": "none"}, "notes_on_the_results": {"notes": ["What a shell has below the lowest energy that is counted, as in the 2s bands of N, O and F, is left out, so its count can be short. That limit may run through a band here, so the marks and centres of Al 3p may depend on it.", "The rest of the states lies in shells that aren't named, such as most elements' outer s, or in no orbital, as between the atoms. At the conduction-band bottom it is so large that the named shells are a poor description. Most metals' empty p shells aren't projected on, so their neighbours' counts and shares take in part of that weight.", "The remaining notes are on the crystal's structure and ground state.", "In r²SCAN, a gap as narrow as this crystal's is often half the real one, or less."]}, "run_times": {"this_property": ["Our DFT code, r²SCAN single point with density of states, 2 runs (8 atoms, 196 k-points, 1,372-point k-mesh for the density of states): 9 s each on 16 vCPUs (AMD EPYC).", "Of these, the runs added for the analysis of the shells (methods run: r²SCAN) used 2.4 vCPU-minutes.", "Of these, the runs added for the analysis of the band edges (methods run: r²SCAN) used 2.4 vCPU-minutes.", "A calculation may also rest on runs that weren't added for it."]}}